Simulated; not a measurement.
{"formula": "Cr2(SO4)3", "space_group": "R-3", "property": "relaxed structure and ground state", "method": {"name": "rVV10", "program": "VASP 6.6.1", "in_general": "The crystal is relaxed with density functional theory in VASP, a plane-wave PAW code, using rVV10, a nonlocal van der Waals functional, with spin. DFT starts from a learned potential's guess (PET-MAD or PET-OMat) where that lies near the starting structure, and from the starting structure too where the guess goes far. A few collinear magnetic orders are tried wherever a moment survives, and the relaxation keeps the starting symmetry unless such an order lowers it. All this is at 0 K, for perfectly ordered crystals, without zero-point energy, spin–orbit coupling or a Hubbard U. VASP gives the energies, forces and stresses, and our own optimiser moves the atoms and the cell, with the stress corrected for the finite cutoff.", "caveats": ["This functional's exchange is a GGA's, which makes a magnetic insulator's gap far too narrow, or closes it. In our test rev-vdW-DF2 gave NiCl₂ 1.0 eV, where HSE06 gave 4.2."]}, "notes": ["This functional's exchange is a GGA's, which makes a magnetic insulator's gap far too narrow, or closes it. In our test rev-vdW-DF2 gave NiCl₂ 1.0 eV, where HSE06 gave 4.2."], "structure": {"cell": {"a": 8.161, "c": 22.225}, "sites": [["Cr", "6c", 0, 0, 0.1436], ["Cr", "6c", 0, 0, 0.3481], ["S", "18f", 0.002, 0.2916, 0.7493], ["O", "18f", 0.0067, 0.7988, 0.1916], ["O", "18f", 0.0445, 0.2101, 0.0881], ["O", "18f", 0.091, 0.2294, 0.7019], ["O", "18f", 0.0923, 0.2303, 0.4]], "relaxed_in": "rVV10", "starting_structure": "a measured one from the Crystallography Open Database", "before_relaxation": {"space_group": "R-3", "cell": {"a": 8.124, "c": 21.944}, "sites": [["Cr", "6c", 0, 0, 0.1439], ["Cr", "6c", 0, 0, 0.3492], ["S", "18f", 0.0023, 0.2908, 0.7493], ["O", "18f", 0.0073, 0.8036, 0.1927], ["O", "18f", 0.0349, 0.2049, 0.0891], ["O", "18f", 0.0824, 0.2252, 0.7009], ["O", "18f", 0.0849, 0.2271, 0.4008]]}}, "values": {"volume_Å3_per_atom": 12.57, "density_g_per_cm3": 3.05, "formation_energy_eV_per_atom": -1.551, "band_gap_eV": 1.98, "least_direct_gap_eV": 2.01, "magnetic_order": "antiferromagnetic", "net_spin_moment_μB_per_formula_unit": 0.0, "largest_atomic_spin_moment_μB": 2.35}, "measured": ["Measured at an unlisted temperature: a = 8.124 Å and c = 21.944 Å (Zeitschrift für Kristallographie 204, 57, 1993; COD 9011500). The relaxed volume is 2.2% larger. In the measured cell, the relaxed fractional coordinates put every atom within 0.08 Å of its measured place."], "notes_on_the_results": {"notes": ["Relaxed Cr₂(SO₄)₃: space group R-3, 34 atoms in the primitive cell, 12.57 Å³ per atom, 3.05 g/cm³", "Neighbours: Cr1 and Cr2 have 6 O at 1.97 to 2.00 Å [CrO₆ octahedron, angles 83 to 98°]. S has 4 O (3 at 1.49 and 1 at 1.50 Å). O1, O2, O3 and O4 have 1 S at 1.49 to 1.50 Å and 1 Cr at 1.97 to 2.00 Å (S–O–Cr 133 to 150°).", "Formation energy: −1.551 eV per atom, from antiferromagnetic bcc Cr (space group Im-3m), orthorhombic S₈ (space group Fddd) and O₂ molecules.", "Magnetism: antiferromagnetic, with no net moment. Spins are opposed in all of the Cr1–Cr2 pairs at 4.54 Å and in all of the Cr2–Cr2 pairs at 4.76 Å. The spins form alternating (012) layers, 2.4 to 3.5 Å apart. The moments within atomic spheres, whose radii are about 0.4 of each atom's shortest bond and so grow with it, are Cr1 ±2.34, Cr2 ±2.35 μB.", "This is the lowest state found from 14 collinear starts. On the structure relaxed from parallel spins, rougher runs with fewer k-points give the states these energies in meV per Cr, by the share of pairs that are opposed: this order (all of Cr1–Cr2 at 4.54 Å, all of Cr2–Cr2 at 4.76 Å and all of Cr1–Cr1 at 4.82 Å), −6.3; all of Cr1–Cr2 at 4.54 Å, 2/3 of Cr2–Cr2 at 4.76 Å and 2/3 of Cr1–Cr1 at 4.82 Å, −5.1; all of Cr1–Cr2 at 4.54 Å, 2/3 of Cr2–Cr2 at 4.76 Å and 1/3 of Cr1–Cr1 at 4.82 Å, −4.5; parallel, 0. With the full k-points, and relaxed only where that promised a gain, this state lies 6.3 meV per Cr below parallel spins. Relaxing this order promised next to no gain, so its structure is the one to which the parallel start relaxed. The list leaves out further states, from −3.5 up.", "Band gap (rVV10): 1.98 eV, indirect, from the zone-boundary point k = (0.5, 0, 0.5) to the zone-boundary point k = (0, 0.5, 1). The least direct gap is 2.01 eV, at the zone-boundary point k = (0, 0.5, 1). Here k is in the reciprocal axes of the conventional cell."]}, "run_times": {"this_calculation": ["The learned potential PET-OMat, first guess at the structure, which DFT may not use (34 atoms): 10 s on 4 vCPUs (AMD EPYC).", "VASP, rVV10 single point, 18 runs: from 71 s (34 atoms, 16 k-points, light settings) to 20 min (68 atoms, 16 k-points, spin-polarised, light settings) on 32 vCPUs, summing to 1.8 h.", "The learned potential PET-OMat, finite-difference Hessian to precondition DFT's relaxation (34 atoms): 11 s on 4 vCPUs (AMD EPYC).", "VASP, rVV10 relaxation (34 atoms, 16 k-points, spin-polarised, 5 steps): 6.8 min on 32 vCPUs (AMD EPYC).", "VASP, rVV10 single point with band energies (34 atoms, 4×4×4 k-mesh, bands at 88 k-points, spin-polarised): 30 min on 32 vCPUs (AMD EPYC).", "Together these used 78 vCPU-hours."]}}